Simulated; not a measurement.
{"property": "hyperfine couplings of a paramagnetic defect, as ESR and ENDOR would see them", "host": "bixbyite Y₂O₃", "formula": "Y2O3", "defect": "Ca on a site of Y", "symbol": "Ca_Y", "charge": 0, "spin_S": "1/2", "lies_on": "site 1 of Y's 2 kinds (6 O at a mean 2.28 Å in the crystal)", "method": "Every coupling is calculated by DFT, and not measured, in the plane-wave PAW program VASP 6.6.1 (a patched build), with the tensors as in Szász, Hornos, Marsman and Gali (Phys. Rev. B 88, 075202). Each is under its method's name: the screened hybrid HSE06; DD-PBE0, an unscreened hybrid with a share of 1/ε∞ = 0.267 of exact exchange (with ε∞ from r²SCAN in our DFT code); the meta-GGA r²SCAN; or the GGA PBEsol. With less exact exchange a trapped carrier tends to spread further. The cell has 160 sites, on r²SCAN's lattice from our DFT code, with the Γ point alone, a cutoff of 400 eV and the PAW files Ca_sv_GW, O and Y_sv. The starting structure and the spin came from an earlier search over sites, shapes and spins, in r²SCAN and HSE06 in our DFT code. HSE06 relaxed it at that spin, aiming at forces under 0.05 eV/Å. Each method was then made self-consistent at that one structure and spin, from HSE06's orbitals. The contact term includes VASP's perturbative term for the core's polarisation at O, which VASP finds with a GGA's potential in every method. It leaves out the frozen core's polarisation at Ca and Y. The calculation is scalar-relativistic, with no spin–orbit coupling, and so has no g shift and no orbital term. It has no vibrations either. Nuclear spins, moments and abundances are from EasySpin's table, after Stone (IAEA INDC(NDS)-0658 and 0650).", "lab_check": "For nuclei other than transition-metal guests' own, the method passed its check against 73 measured couplings of 45 centres: HSE06's median error in a coupling's size was 7%, with 65 within 30%. DD-PBE0's was 7%, r²SCAN's 10% and PBEsol's 19%. HSE06's median error in 16 measured quadrupole couplings' sizes was 8%, and 58 of 71 centres had the point group of their source's model. Signs weren't checked, and many of the measured values were read from abstracts or from others' tables. Another 8 measured centres have no finished calculation.", "known_error": "In tests in HSE06 on a few centres, the largest coupling of the atom with the most spin changed by up to 7% in a cell twice as large (5 centres, in SiC, AlN, Si₃N₄ and HfO₂), by up to 3% with a higher cutoff and finer grids (9 centres), and by under 1% when relaxed further (10). In the first two of those tests, weaker couplings changed by up to 11% and 6%. All of those were at the Γ point. For five more centres in smaller cells of InGaZnO₄, In₂O₃ and ZnO, three of them at a mean-value point, the higher cutoff and finer grids changed none by over 4%. In narrower gaps the spin reaches further, and the errors are larger: for Se⁺ in Si, in PBEsol, 512 sites on a mesh changed the nearest Si's coupling by about 20%, and a weaker one by over a factor of two. Each PAW file was tested on a few small radicals or free ions, against all-electron X2C in PySCF in the same functional, with the coupling's operator by our own code. Each isotope below has VASP's error in a for the worst test with s-like spin, and for the worst with pure p or d spin, whose a comes from polarisation alone, where there was such a test. Those errors are percentages of the all-electron HSE06 value, and a positive one lies on the side away from zero. With p or d spin, much of r²SCAN's and PBEsol's difference from HSE06 in a is this error in the core's treatment, so b and the atoms' spins compare the functionals more fairly. The field gradients weren't tested in that way. Quadrupole couplings of B, Zn, Ga, Ge and In may be somewhat off. Searching 61 defects again, with three times the random moves, found a lower state at 7 of their 183 stable charges (4%).", "definitions": "Couplings are for H = S·A·I, with the state's whole spin S, and include the sign of the isotope's magnetic moment. The isotropic part a is the contact term. The axial part b is half of the dipolar principal value of largest size, so an axial tensor has a + 2b along its axis and a − b across it. At g = 2, 28.0 MHz splits a line by 1 mT. Vzz is the electric field gradient's principal value of largest size, and η is |Vxx − Vyy|/|Vzz|. In the methods other than HSE06, b and Vzz are from the principal values whose axes lie nearest to HSE06's. An atom's spin is the net spin, in electrons, of all the space that is nearer to it than to any other atom, so a vacancy's is shared among its neighbours. The parts by angular momentum are those within its PAW sphere, which misses much of a diffuse orbital and can take in some of a neighbour's. Places are in Å from the defect's middle. They and the axes are in the Cartesian frame of the primitive cell below. A small v is a vacancy.", "notes": ["The search met a lower state, at this charge or another, in which the host had rearranged further or another defect had formed. That state wasn't taken as a start."], "structure_in_HSE06": {"in_words": "One Ca lies on a 6-fold site of Y, with 6 O at 2.29 to 2.52 Å.", "atoms_as_element_x_y_z_spin": ["Ca 0.00 0.00 0.00 0.00", "O -1.47 1.37 1.10 0.00", "O -1.02 -1.59 1.40 0.00", "O -1.33 -1.17 -1.56 0.00", "O 1.48 1.04 1.51 0.00", "O 1.19 1.45 -1.45 0.03", "O 1.75 -1.44 -1.11 0.80"]}, "spin_on_all_atoms_by_element": {"HSE06": {"Ca": 0.0, "O": 1.02, "Y": -0.03}, "DD-PBE0": {"Ca": 0.0, "O": 1.02, "Y": -0.02}, "r²SCAN": {"Ca": 0.0, "O": 1.03, "Y": -0.03}, "PBEsol": {"Ca": 0.0, "O": 1.02, "Y": -0.02}}, "isotopes": {"⁴³Ca": {"I": "7/2", "γ/2π_MHz/T": -2.869, "Q_barn": -0.0408, "natural_abundance_percent": 0.135, "tests_on_radicals": {"with s-like spin": {"all_electron_a_in_HSE06_MHz": -299, "VASP's_error_percent": {"HSE06": 2, "r²SCAN": 3, "PBEsol": 3}}, "VASP's_error_in_b_in_HSE06_percent": -3}}, "¹⁷O": {"I": "5/2", "γ/2π_MHz/T": -5.774, "Q_barn": -0.0256, "natural_abundance_percent": 0.038, "tests_on_radicals": {"with s-like spin": {"all_electron_a_in_HSE06_MHz": -275, "VASP's_error_percent": {"HSE06": 3, "r²SCAN": 15, "PBEsol": 6}}, "with pure p spin": {"all_electron_a_in_HSE06_MHz": -58.8, "VASP's_error_percent": {"HSE06": 5, "r²SCAN": 69, "PBEsol": 19}}, "VASP's_error_in_b_in_HSE06_percent": 2}}, "⁸⁹Y": {"I": "1/2", "γ/2π_MHz/T": -2.095, "natural_abundance_percent": 100.0, "tests_on_radicals": {"with pure d spin": "none", "with s-like spin": {"all_electron_a_in_HSE06_MHz": -782, "VASP's_error_percent": {"HSE06": 3, "r²SCAN": 4, "PBEsol": 3}}, "VASP's_error_in_b_in_HSE06_percent": 8}}}, "about_the_shells": "No symmetry was imposed on the runs. The approximate point group has those of the crystal's operations that keep the nearby atoms within 0.07 Å (0.2 Å in a flexible network, if its bonds match), and the main spins and their couplings within 15%, in HSE06 or on a mesh if one was run. Spins and tensors are averaged over it, since the supercell and its k-point often have less symmetry than the defect. Where they split like nuclei by more than that, the group found is too low. A shell is the nuclei of one element that lie about as far from the defect's middle and whose principal values match within about 5% of the largest, by symmetry or by chance. Its values are their mean, and its place, neighbours and axis are those of one of them. Only the defect's own atoms, those with the most spin and the most strongly coupled are given, and none that lies nearly as close to the defect's image in the next cell. The values are for one frozen structure, whose spin can be gathered on fewer atoms than ESR finds. A real centre that hops or tunnels between like distortions shows their average, and one on another of the host's sites may differ.", "approximate_point_group": "C1", "shells": [{"nucleus": "⁴³Ca", "count": 1, "role": "the defect's own", "place_Å": "0.00 0.00 0.00", "from_the_nearest_atom_with_the_most_spin_Å": 2.52, "neighbours": "6 O at 2.29 to 2.52 Å", "spin_on_each_atom": {"HSE06": 0.0, "DD-PBE0": 0.0, "r²SCAN": -0.002, "PBEsol": -0.001}, "spin_in_its_sphere_in_HSE06": {"s": -0.001, "p": 0.001, "d": -0.001}, "isotropic_a_MHz": {"HSE06": 1.03, "DD-PBE0": 0.89, "r²SCAN": 1.5, "PBEsol": 1.18}, "axial_b_MHz": {"HSE06": -0.67, "DD-PBE0": -0.68, "r²SCAN": -0.57, "PBEsol": -0.5}, "principal_values_in_HSE06_MHz": [1.74, 1.66, -0.32], "axis_of_b_in_HSE06": "0.68 -0.66 -0.30", "quadrupole_coupling_eQVzz/h_MHz": {"HSE06": -4.34, "DD-PBE0": -4.35, "r²SCAN": -4.16, "PBEsol": -3.86}, "η_in_HSE06": 0.32}, {"nucleus": "¹⁷O", "count": 1, "role": "the one with the most spin in HSE06", "place_Å": "1.75 -1.44 -1.11", "neighbours": "3 Y at 2.30 to 2.53 Å and 1 Ca at 2.52 Å", "spin_on_each_atom": {"HSE06": 0.796, "DD-PBE0": 0.815, "r²SCAN": 0.638, "PBEsol": 0.48}, "spin_in_its_sphere_in_HSE06": {"s": 0.01, "p": 0.632}, "isotropic_a_MHz": {"HSE06": -36.1, "DD-PBE0": -36.8, "r²SCAN": -69.6, "PBEsol": -15.7}, "core's_part_of_a_in_HSE06_MHz": 98.7, "axial_b_MHz": {"HSE06": -116, "DD-PBE0": -118, "r²SCAN": -94.5, "PBEsol": -68.6}, "principal_values_in_HSE06_MHz": [-268, 80.4, 79.2], "axis_of_b_in_HSE06": "0.24 0.69 0.68", "quadrupole_coupling_eQVzz/h_MHz": {"HSE06": -14.9, "DD-PBE0": -15.3, "r²SCAN": -11.8, "PBEsol": -8.33}, "η_in_HSE06": 0.05}, {"nucleus": "¹⁷O", "count": 1, "place_Å": "1.46 -4.21 -1.51", "from_the_nearest_atom_with_the_most_spin_Å": 2.82, "neighbours": "4 Y at 2.27 to 2.35 Å", "spin_on_each_atom": {"HSE06": 0.073, "DD-PBE0": 0.068, "r²SCAN": 0.096, "PBEsol": 0.103}, "spin_in_its_sphere_in_HSE06": {"s": 0.002, "p": 0.066}, "isotropic_a_MHz": {"HSE06": -9.06, "DD-PBE0": -9.09, "r²SCAN": -13.3, "PBEsol": -5.25}, "core's_part_of_a_in_HSE06_MHz": 10.6, "axial_b_MHz": {"HSE06": -12.5, "DD-PBE0": -11.7, "r²SCAN": -15.5, "PBEsol": -15.5}, "principal_values_in_HSE06_MHz": [-34.0, 3.45, 3.36], "axis_of_b_in_HSE06": "0.26 0.96 0.11", "quadrupole_coupling_eQVzz/h_MHz": {"HSE06": -1.76, "DD-PBE0": -1.7, "r²SCAN": -2.01, "PBEsol": -1.86}, "η_in_HSE06": 0.21}, {"nucleus": "¹⁷O", "count": 1, "place_Å": "1.14 -1.52 -3.88", "from_the_nearest_atom_with_the_most_spin_Å": 2.84, "neighbours": "4 Y at 2.25 to 2.33 Å", "spin_on_each_atom": {"HSE06": 0.057, "DD-PBE0": 0.053, "r²SCAN": 0.081, "PBEsol": 0.089}, "spin_in_its_sphere_in_HSE06": {"s": 0.001, "p": 0.053}, "isotropic_a_MHz": {"HSE06": -7.01, "DD-PBE0": -6.89, "r²SCAN": -10.6, "PBEsol": -4.14}, "core's_part_of_a_in_HSE06_MHz": 8.53, "axial_b_MHz": {"HSE06": -10.0, "DD-PBE0": -9.35, "r²SCAN": -13.2, "PBEsol": -13.5}, "principal_values_in_HSE06_MHz": [-27.1, 3.06, 2.98], "axis_of_b_in_HSE06": "0.40 0.04 0.92", "quadrupole_coupling_eQVzz/h_MHz": {"HSE06": 0.84, "DD-PBE0": 0.81, "r²SCAN": 1.05, "PBEsol": 1.02}, "η_in_HSE06": 0.9}, {"nucleus": "¹⁷O", "count": 1, "place_Å": "3.86 -1.44 1.01", "from_the_nearest_atom_with_the_most_spin_Å": 2.99, "neighbours": "4 Y at 2.22 to 2.37 Å", "spin_on_each_atom": {"HSE06": 0.036, "DD-PBE0": 0.033, "r²SCAN": 0.058, "PBEsol": 0.065}, "spin_in_its_sphere_in_HSE06": {"s": 0.001, "p": 0.034}, "isotropic_a_MHz": {"HSE06": -6.22, "DD-PBE0": -6.2, "r²SCAN": -9.14, "PBEsol": -4.46}, "core's_part_of_a_in_HSE06_MHz": 5.42, "axial_b_MHz": {"HSE06": -6.52, "DD-PBE0": -6.1, "r²SCAN": -9.63, "PBEsol": -9.99}, "principal_values_in_HSE06_MHz": [-19.3, 0.39, 0.21], "axis_of_b_in_HSE06": "0.78 -0.14 0.61", "quadrupole_coupling_eQVzz/h_MHz": {"HSE06": 0.96, "DD-PBE0": 0.96, "r²SCAN": 1.19, "PBEsol": 1.11}, "η_in_HSE06": 0.4}, {"nucleus": "¹⁷O", "count": 1, "place_Å": "1.19 1.45 -1.45", "from_the_nearest_atom_with_the_most_spin_Å": 2.96, "neighbours": "3 Y at 2.24 to 2.28 Å and 1 Ca at 2.37 Å", "spin_on_each_atom": {"HSE06": 0.027, "DD-PBE0": 0.024, "r²SCAN": 0.043, "PBEsol": 0.051}, "spin_in_its_sphere_in_HSE06": {"s": 0.001, "p": 0.024}, "isotropic_a_MHz": {"HSE06": -3.01, "DD-PBE0": -3.03, "r²SCAN": -5.07, "PBEsol": -1.91}, "core's_part_of_a_in_HSE06_MHz": 3.93, "axial_b_MHz": {"HSE06": -4.78, "DD-PBE0": -4.45, "r²SCAN": -7.02, "PBEsol": -7.6}, "principal_values_in_HSE06_MHz": [-12.6, 1.8, 1.75], "axis_of_b_in_HSE06": "-0.33 0.88 -0.34", "quadrupole_coupling_eQVzz/h_MHz": {"HSE06": 0.92, "DD-PBE0": 0.91, "r²SCAN": 1.08, "PBEsol": 1.03}, "η_in_HSE06": 0.86}, {"nucleus": "⁸⁹Y", "count": 1, "place_Å": "-0.02 -2.73 -2.37", "from_the_nearest_atom_with_the_most_spin_Å": 2.53, "neighbours": "6 O at 2.17 to 2.53 Å", "spin_on_each_atom": {"HSE06": -0.002, "DD-PBE0": -0.002, "r²SCAN": -0.004, "PBEsol": -0.003}, "spin_in_its_sphere_in_HSE06": {"s": -0.002, "p": 0.003, "d": -0.005, "f": 0.004}, "isotropic_a_MHz": {"HSE06": 8.42, "DD-PBE0": 8.08, "r²SCAN": 7.67, "PBEsol": 6.11}, "axial_b_MHz": {"HSE06": -1.98, "DD-PBE0": -2.04, "r²SCAN": -1.83, "PBEsol": -1.31}, "principal_values_in_HSE06_MHz": [10.5, 10.3, 4.45], "axis_of_b_in_HSE06": "0.48 0.61 0.63"}, {"nucleus": "⁸⁹Y", "count": 1, "place_Å": "2.80 -3.14 0.04", "from_the_nearest_atom_with_the_most_spin_Å": 2.3, "neighbours": "6 O at 2.22 to 2.31 Å", "spin_on_each_atom": {"HSE06": -0.011, "DD-PBE0": -0.011, "r²SCAN": -0.011, "PBEsol": -0.008}, "spin_in_its_sphere_in_HSE06": {"s": -0.002, "p": -0.006, "d": -0.013, "f": 0.001}, "isotropic_a_MHz": {"HSE06": 7.51, "DD-PBE0": 7.54, "r²SCAN": 7.09, "PBEsol": 5.58}, "axial_b_MHz": {"HSE06": -0.28, "DD-PBE0": -0.28, "r²SCAN": -0.34, "PBEsol": -0.42}, "principal_values_in_HSE06_MHz": [7.97, 7.61, 6.95], "axis_of_b_in_HSE06": "0.84 0.38 -0.38"}], "agreement_between_methods": {"about": "Each is against HSE06. The overlap is 1 − Σ|s − s′|/Σ(|s| + |s′|) over all atoms, and is 1 where their spins are the same. The counts and the mean are over the shells above that have a principal value of 5 MHz or more in HSE06, and the mean is of the changes' sizes, in the principal value whose axis lies nearest to that of HSE06's largest. DD-PBE0 has nearly HSE06's share of exact exchange in this host, so their agreement is little test.", "DD-PBE0": {"overlap_of_the_atoms'_spins": 0.98, "shells_with_the_same_sign_of_a": "7 of 7", "same_strongest_shell": true, "mean_change_in_the_largest_principal_value_percent": 3}, "r²SCAN": {"overlap_of_the_atoms'_spins": 0.84, "shells_with_the_same_sign_of_a": "7 of 7", "same_strongest_shell": true, "mean_change_in_the_largest_principal_value_percent": 26}, "PBEsol": {"overlap_of_the_atoms'_spins": 0.69, "shells_with_the_same_sign_of_a": "7 of 7", "same_strongest_shell": true, "mean_change_in_the_largest_principal_value_percent": 26}}, "host_crystal": {"space_group": "Ia-3", "primitive_cell_Å": ["5.3045 5.3045 5.3045", "5.3045 -5.3045 -5.3045", "-5.3045 5.3045 -5.3045"], "supercell_matrix": [[-1, 1, 0], [0, -1, 1], [1, 2, 1]], "nearest_image_Å": 15}, "run_times": ["a rough start in PBEsol or PBEsol+U, an HSE06 relaxation, and the couplings in HSE06 and then in the three other methods, in VASP (160 atoms): 3,888 s on 32 vCPUs (AMD EPYC)."]}